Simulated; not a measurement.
{"formula": "C14H26N4O10", "space_group": "P-1", "property": "Bader charges", "method": {"name": "r²SCAN+rVV10, with Bader's analysis of the density", "program": "our DFT code", "known_error": "In our tests on over 100 crystals, our DFT code's and VASP's mean charges of an element differed by 0.01 e in the median, and by about 0.3 e at most, in perchlorates, where our DFT code's match a calculation with all the electrons."}, "notes": ["Sites are numbered by element in the order of the structure's list, and are given only where an element's atoms differ by 0.05 e or more.", "A Bader charge is not an oxidation state: in a salt it's usually smaller, and in an alloy it also counts how the atoms share the space.", "Our own script averages the atoms' charges, and gives any maximum of the density on a bond between two like atoms of a non-metal or metalloid to those atoms.", "The remaining notes are on the crystal's structure and ground state.", "In a crystal of molecules, the gap in r²SCAN+rVV10 was typically 35 to 45% narrower than by G₀W₀ in our tests."], "structure": {"cell": {"a": 6.405, "b": 8.132, "c": 9.772, "alpha": 112.59, "beta": 105.62, "gamma": 96.16}, "sites": [["C", "2i", 0.0664, 0.3767, 0.2944], ["C", "2i", 0.083, 0.0654, 0.664], ["C", "2i", 0.1038, 0.8872, 0.4083], ["C", "2i", 0.1173, 0.5981, 0.8252], ["C", "2i", 0.1642, 0.1472, 0.8411], ["C", "2i", 0.1883, 0.9502, 0.5713], ["C", "2i", 0.3824, 0.8872, 0.6449], ["H", "2i", -0.0006, 0.28, 0.3332], ["H", "2i", 0.0501, 0.5179, 0.8777], ["H", "2i", 0.1465, 0.5088, 0.3962], ["H", "2i", 0.1868, 0.7999, 0.3368], ["H", "2i", 0.1764, 0.2008, 0.1199], ["H", "2i", 0.1738, 0.8442, 0.0257], ["H", "2i", 0.2261, 0.5254, 0.7681], ["H", "2i", 0.3106, 0.8589, 0.9042], ["H", "2i", 0.3354, 0.4155, 0.2233], ["H", "2i", 0.3449, 0.2648, 0.307], ["H", "2i", 0.4025, 0.7591, 0.0197], ["H", "2i", 0.4631, 0.3341, 0.8018], ["H", "2i", 0.4837, 0.7162, 0.3592], ["O", "2i", 0.0528, 0.0801, 0.9037], ["O", "2i", 0.3273, 0.2851, 0.9152], ["O", "2i", 0.4319, 0.9258, 0.7893], ["O", "2i", 0.4338, 0.6325, 0.2473], ["O", "2i", 0.4827, 0.7945, 0.5587], ["N", "2i", 0.2418, 0.3086, 0.2317], ["N", "2i", 0.2583, 0.7766, 0.9534]], "relaxed_in": "r²SCAN+rVV10", "starting_structure": "a measured one from the Crystallography Open Database"}, "values": {"mean_charges_e": {"C": 0.57, "H": 0.36, "O": -1.28, "N": -1.17}, "charges_of_unlike_sites_e": {"C1": 0.32, "C2": -0.05, "C3": -0.03, "C4": 0.31, "C5": 1.77, "C6": -0.03, "C7": 1.73, "H1": 0.06, "H2": 0.07, "H3": 0.07, "H4": 0.09, "H5": 0.51, "H6": 0.51, "H7": 0.08, "H8": 0.52, "H9": 0.52, "H10": 0.52, "H11": 0.52, "H12": 0.63, "H13": 0.63}, "mean_basin_volumes_Å3": {"C": 8.0, "H": 3.8, "O": 17.0, "N": 12.6}}, "ground_state": {"method": "r²SCAN+rVV10", "program": "our DFT code", "energy_above_hull_meV_per_atom": 107, "magnetic_order": "none"}, "notes_on_the_results": {"notes": ["The basins leave out 2% of the cell, where the density is under 0.001 electrons per bohr³."]}, "run_times": {"this_property": ["Our DFT code, r²SCAN+rVV10 single point with Bader charges (54 atoms, 96 k-points): 35 s on 16 vCPUs (AMD EPYC)."]}}